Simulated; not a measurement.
{"formula": "PbO", "space_group": "P4/nmm", "property": "vacancy", "of": {"defect": "O vacancy", "charge": 0}, "method": {"name": "r²SCAN+rVV10 supercell, relaxed in a fixed cell", "program": "dft", "known_error": "In 25 pure metals the vacancy's energy was 0.3 eV from the measured one on average and up to 1.1 eV off, and O's in twelve oxides 0.8 eV and up to 1.9; no alloy or metallic compound was checked, and of magnetic compounds only two oxides, whose O vacancies were 0.3 and 0.9 eV too high."}, "notes": ["It is in a supercell of 64 atoms that repeats every 11.3 Å.", "In the compound the chemical potential of O is at most its element's, and wherever it is lower, the vacancy costs less by as much.", "Only the neutral defect was calculated, though in a crystal with a gap a charged one may cost less.", "The values leave out spin–orbit coupling.", "The remaining notes are on the crystal's structure and ground state.", "The gap in r²SCAN+rVV10 is typically 20 to 30% too narrow, by our tests."], "values": {"formation_energy_with_its_atom_put_in_its_element_eV": 3.82, "the_same_with_no_atom_moved_eV": 3.87, "element_as": "O₂ molecules", "change_of_net_moment_muB": 0.0}, "structure": {"origin_choice": 2, "cell": {"a": 3.978, "c": 5.012}, "sites": [["Pb", "2c", 0.25, 0.25, 0.2363], ["O", "2a", 0.75, 0.25, 0]], "relaxed_in": "r²SCAN+rVV10", "starting_structure": "a measured one from the Crystallography Open Database"}, "ground_state": {"method": "r²SCAN+rVV10", "program": "dft", "energy_above_hull_meV_per_atom": 0, "magnetic_order": "none"}, "notes_on_the_results": {"notes": ["Relaxing moves the nearest atoms: 4 Pb by 0.06 Å inwards on average.", "The crystal's gap in r²SCAN+rVV10 is 1.49 eV, and the vacancy leaves 2.0 electrons in it, about 0.8 eV above the valence band.", "A learned potential (PET-OMat) gave DFT its first guess, and found no other low minimum by pushing the atoms around this vacancy."]}, "run_times": {"this_property": ["The learned potential PET-OMat, relaxations of a supercell with a vacancy (63 atoms, 1 defect position): 43 s on 16 vCPUs (AMD EPYC).", "r²SCAN+rVV10 relaxation in a fixed cell, 2 runs (9 k-points): 2.5 min (64 atoms, 4 steps) and 3.2 min (63 atoms, 6 steps) on 16 vCPUs (AMD EPYC).", "r²SCAN+rVV10 single point, 4 runs (63 atoms): from 29 s (16 k-points) to 2.8 min (9 k-points, spin-polarised) on 16 vCPUs, summing to 5.4 min.", "r²SCAN+rVV10 single point, 2 runs (4 atoms): 2 s (144 k-points) and 3 s (256 k-points) on 4 vCPUs (AMD EPYC).", "Together these used 3.2 vCPU-hours.", "Its runs, timed or not, include those on the perfect crystal, but not any shared ones behind its element's energy."]}}